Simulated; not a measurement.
{"formula": "Ba4SnI4", "space_group": "C2/m", "property": "refractive index and optical absorption", "method": {"name": "r²SCAN+rVV10 by independent particles, moved to HSE06's gap, without excitons, local fields, phonons or spin–orbit coupling", "program": "dft", "known_error": "In our tests on 54 crystals with direct gaps over 1.2 eV, it missed the refractive index measured below the gap by 3% on average, while Abbe numbers were about a quarter too high, and absorption near the edge was often only half the measured."}, "notes": ["If p, d or f levels of I form a band edge, spin–orbit coupling mixes them, which can brighten a weak or forbidden transition, though not one that parity forbids, and can shrink the spread between polarisations.", "Coordinates of k are in the reciprocal axes of the conventional cell."], "caution": "Some of these results are doubtful; see the notes after them.", "values": {"refractive_index_at_long_wavelengths": 2.58, "electronic_permittivity": 6.65, "refractive_index_at_589_nm": 1.97, "refractive_index_at_589_nm_by_polarisation": {"at 57° from a": 1.82, "along b": 1.89, "at 31° from c": 2.23}, "birefringence_at_long_wavelengths": 0.225, "birefringence_at_589_nm": 0.411, "abbe_number": null, "onset_of_direct_absorption_at_1_per_μm_eV": 0.67, "onset_above_band_gap_eV": 0.09, "onset_of_direct_absorption_at_10_per_μm_eV": 1.53, "direct_absorption_at_589_nm_per_μm": 18, "efficiency_of_an_ideal_solar_cell_0.5_μm_thick_by_direct_absorption_percent": 17.0}, "structure": {"cell": {"a": 16.791, "b": 5.067, "c": 11.564, "beta": 116.97}, "sites": [["Ba", "4i", 0.1825, 0, 0.2852], ["Ba", "4i", 0.415, 0, 0.1099], ["Sn", "2a", 0, 0, 0], ["I", "4i", 0.2084, 0, 0.8061], ["I", "4i", 0.3904, 0, 0.575]], "relaxed_in": "r²SCAN+rVV10", "starting_structure": "a calculated one from the Alexandria database"}, "ground_state": {"method": "r²SCAN+rVV10", "program": "dft", "energy_above_hull_meV_per_atom": 18, "magnetic_order": "none"}, "notes_on_the_results": {"notes": ["Every transition is moved up by 0.27 eV, which makes the least direct gap 0.65 eV, as in HSE06. The band gap in HSE06 is 0.58 eV, and without phonons nothing is absorbed between the two.", "The transition across r²SCAN+rVV10's least direct gap, at the zone-boundary point k = (1, 0, 0), is weak: its Kane energy 2|p|²/m is 0.27 eV, as a mean over polarisations. The first transition at that point whose mean Kane energy is 1 eV or more lies 2.84 eV higher.", "Some polarisation reaches 1 per μm at 0.65 eV, and at 1.13 eV all of them do, a spread of 0.47 eV. The first polarisation lies along b and the last at 29° from c, 90° apart.", "Up to 8 eV, the mean ε₂, smoothed by 0.1 eV, has peaks of 4.7 at 1.7 eV, 3.4 at 2.9 eV and 5.2 at 7.0 eV.", "Light of 589 nm lies above the direct gap, so the index there is the real part of a complex one, which we haven't tested and which can change fast with the wavelength. The mean index doesn't rise from 656 nm to 486, where it is 2.39 and 2.23, so it has no Abbe number.", "Sunlight (AM1.5G) offers 63.3 mA/cm² above the band gap of 0.58 eV, of which a film 500 nm thick on a mirror, with no reflection at its front, absorbs 59.3 by direct transitions. With only the radiative loss of a perfect absorber with that gap, a film's efficiency would be 17.0%.", "Where absorption is strong near so narrow a direct gap, a small error in that gap changes the index greatly, even at long wavelengths. So the index, the permittivity and any birefringence may be far off.", "The onsets share the error of HSE06's gap. In our tests on 27 semiconductors to which it gave under 1 eV, HSE06 missed the measured gap by 0.2 eV on average.", "The remaining notes are on the crystal's structure and ground state.", "In r²SCAN+rVV10, a gap as narrow as this crystal's is often half the real one, or less."]}, "run_times": {"this_property": ["HSE06 single point with band energies (9 atoms, 36 k-points, bands at 4 k-points): 76 s on 16 vCPUs (Intel Xeon).", "r²SCAN+rVV10 single point with independent-particle optics (9 atoms, 108 k-points, 153 bands, k·p interpolation between the k-points): 60 s on 16 vCPUs (Intel Xeon).", "r²SCAN+rVV10 single point with independent-particle optics (9 atoms, 108 k-points, 1 k-point for the optics, 34 empty bands): 29 s on 16 vCPUs (Intel Xeon).", "Together these used 44 vCPU-minutes."]}}